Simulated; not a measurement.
{"fragment": "SiF", "formula": "SiF", "face": "Rh(111)", "about": "Part of a network of reactions for the thermal atomic layer deposition of Rh on itself. The slab was cut from the crystal at rev-vdW-DF2's lattice (a = 3.811 Å), and is 6.6 Å thick, with its lowest 50% of atoms held. In rev-vdW-DF2's tests of this slab with Cl, CO and an adatom, a finer k-mesh than the energies' moved an energy of adsorption by up to 0.01 eV (0.6%), a wider cell (where the site was the same) by 0.04 eV (2.1%), and more held layers by 0.06 eV (3.0%), where the percentages are of those energies' mean size. The clean slab has no moment in rev-vdW-DF2, but r²SCAN+rVV10 has a magnetic state that is 3 meV an atom lower, which isn't used.", "method": "Plane-wave PAW DFT. rev-vdW-DF2 made the structures and vibrations, from starts that learned potentials proposed, and r²SCAN+rVV10, optB88-vdW and RPBE are single points on those structures. optB88-vdW is close kin to rev-vdW-DF2, so their agreement shows little, and RPBE has no dispersion, so it binds large fragments too weakly. A star marks what is adsorbed. Each fragment is alone in its cell on a clean face, where a film that grows is crowded and rough. Energies are electronic, with no zero-point energy unless they say so. The slab is Rh64, with its lowest 32 atoms held, in a cell of 1.01 nm² by 22.5 Å, with a dipole correction. Its k-mesh is 2×2 shifted for structures and 3×3 shifted for energies, which are extrapolated from a Gaussian smearing of 0.2 eV. Each energy had a search for lower electronic states. rev-vdW-DF2's also tested for a magnet, and the other methods have spin only where it found one. Free molecules and solids were relaxed in rev-vdW-DF2 too, in cells and meshes of their own, and each method has one cutoff for them and the slab. Atoms count as bonded within 1.22 times the sum of their covalent radii plus 0.1 Å, and hollows of different stacking aren't told apart. Wavenumbers are with the slab held still, so by the reduced mass the stretch of a bond to one of its atoms is too low, by up to about half where that atom is much the lighter.", "search": "The learned potential PET-MAD relaxed 40 starts, which were made by docking it at random sites. It then tried 16 changes to the lowest. Another learned potential relaxed 48 more starts. DFT relaxed 2 of the proposed structures.", "known_errors": ["Against 9 binding energies of H, O and small molecules on Ru, Rh and Ir, derived from measurements, the mean absolute error was 0.33 eV (29% of the mean size) in rev-vdW-DF2, 0.49 (43%) in r²SCAN+rVV10, 0.33 (29%) in optB88-vdW and 0.29 (25%) in RPBE. In rev-vdW-DF2, all of them were too strong. RPBE's error is mostly that of NH₃ and two alkanes, which it binds too weakly or not at all. In rev-vdW-DF2, 7 differences between them of over 0.2 eV (0.61 on average) were 25% off, and 100% had the right sign. So rev-vdW-DF2 missed our pass mark (0.2 eV and 25%, with differences under 50% off and 85% right in sign). Trends between faces are barely tested. No measured case had a halogen, a precursor or a large ligand, or was on Mo or a compound.", "A random 75 early fragments were searched again, about three times as hard and from another seed. In rev-vdW-DF2 that found a state over 0.1 eV lower (3% of a mean formation energy) in 6 of them, by at most 0.8 eV. The larger ones among them had had about 50 to 65 starts on PET-MAD, where later ones have 112."], "formation_energy_eV": {"reaction": "HF(g) + SiH4(g) → SiF* + 2.5 H2(g)", "rev-vdW-DF2": -3.14, "r²SCAN+rVV10": -3.36, "optB88-vdW": -3.08, "RPBE": -2.58, "range": "0.78 eV, 26% of their mean size (0.28 eV without RPBE)", "signs": "agree"}, "in_rev-vdW-DF2": {"bonded": "Si to 3 Rh", "bonds_to_the_slab_Å": {"Si2–Rh(s)": [2.29, 2.29, 2.29]}, "own_bonds_Å": {"F1–Si2": 1.6}, "bader_charge_e": 0.81, "bader_charges_e": {"F1": -0.85, "Si2": 1.66}, "work_function_eV": {"clean": 5.43, "with_it": 5.61}, "d_band_centre_of_the_bonded_atoms_when_clean_eV": -1.77, "largest_move_of_a_slab_atom_Å": 0.11, "wavenumbers_cm-1": "102 102 232 235 287 886", "poses_and_their_eV_above_it_on_the_structures_mesh": [["Si to 3 Rh", 0.0], ["Si to 3 Rh", 0.1]], "structure_Å": "F1 0.00 0.00 3.26; Si2 0.00 0.00 1.67; Rh(s) 1.42 -0.81 0.06; Rh(s) -0.01 1.65 0.07; Rh(s) -1.43 -0.81 0.06"}, "run_times": ["a search for a fragment's poses with the learned potential PET-MAD (66 atoms): 70 s on 16 vCPUs (AMD EPYC).", "relaxations with a learned potential, and not DFT (66 atoms): 6 s on one shared H100.", "rev-vdW-DF2 relaxation of a slab, 3 runs (64 to 66 atoms): 27 to 77 s each on 16 vCPUs (AMD EPYC, Intel Xeon).", "rev-vdW-DF2 single point on a slab, with a search for lower electronic states, 3 runs (64 to 66 atoms): 21 to 254 s each on 16 vCPUs (AMD EPYC).", "r²SCAN+rVV10 single point on a slab, with a search for lower electronic states, 2 runs (64 to 66 atoms): 103 to 117 s each on 16 vCPUs (AMD EPYC).", "optB88-vdW single point on a slab, with a search for lower electronic states, 2 runs (64 to 66 atoms): 43 to 85 s each on 16 vCPUs (AMD EPYC, Intel Xeon).", "RPBE single point on a slab, with a search for lower electronic states, 2 runs (64 to 66 atoms): 26 to 33 s each on 16 vCPUs (AMD EPYC).", "rev-vdW-DF2 force constants of an adsorbate by finite differences in the DFT code (66 atoms): 118 s on 16 vCPUs (AMD EPYC)."]}